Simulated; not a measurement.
{"formula": "CrPd5S", "space_group": "P4/mmm", "property": "plasma frequency and Fermi velocity", "method": {"name": "r²SCAN", "program": "The DFT code and BoltzTraP2 26.3.1", "known_error": "In our tests on 28 metals, its plasma frequencies missed the measured ones by 13% in the median and were mostly too high, most of all in the magnets Fe and FeSn, at 1.7 and 2.6 times the measured."}, "notes": ["BoltzTraP2 interpolated the bands from 1635 irreducible k-points. The sums over the Fermi surface are at 300 K, without spin–orbit coupling. The plasma frequency is Drude's, unscreened. All electrons are taken to have one mean free path λ, which isn't calculated. Correlations that make electrons heavier are left out.", "These are the figures of the magnetic order that is given, and can change much with that order.", "The remaining notes are on the crystal's structure and ground state.", "r²SCAN can give a metal moments that are too large, or that the real one lacks, and can choose the wrong order."], "values": {"plasma_frequency_eV": 3.07, "rms_fermi_velocity_1e5_m_per_s": 2.58, "resistivity_times_mean_free_path_1e-16_ohm_m2": 14.8, "lowest_plasma_frequency_eV": 3.05, "highest_plasma_frequency_eV": 3.11, "resistivity_times_mean_free_path_along_best_axis_1e-16_ohm_m2": 14.3, "resistivity_times_mean_free_path_along_worst_axis_1e-16_ohm_m2": 15.8}, "structure": {"cell": {"a": 3.93, "c": 6.879}, "sites": [["Cr", "1a", 0, 0, 0], ["Pd", "1c", 0.5, 0.5, 0], ["Pd", "4i", 0, 0.5, 0.2865], ["S", "1d", 0.5, 0.5, 0.5]], "relaxed_in": "r²SCAN", "starting_structure": "a calculated one from the Alexandria database"}, "ground_state": {"method": "r²SCAN", "program": "dft", "energy_above_hull_meV_per_atom": 86, "magnetic_order": "antiferromagnetic"}, "notes_on_the_results": {"notes": ["The plasma frequency is 3.05 eV in the ab plane and 3.11 along c, with a root mean square of 3.07. On their own k-mesh, these sums have 0.82 states per eV and atom at the Fermi level.", "The resistivity times λ is 14.3 × 10⁻¹⁶ Ω m² in the ab plane and 15.8 along c, with a harmonic mean of 14.8."]}, "run_times": {"this_property": ["r²SCAN single point with band energies, 14 runs (14 atoms, 512 k-points, spin-polarised): from 23 s (bands at 46 k-points) to 73 s (bands at 320 k-points) on 16 vCPUs (AMD EPYC), summing to 12 min.", "BoltzTraP2, band interpolation and Boltzmann transport, 5 runs (14 atoms, 22 bands): from 5 s (46 irreducible k-points) to 29 s (1,635 irreducible k-points) on 4 vCPUs (AMD EPYC), summing to 54 s.", "Together these used 3.4 vCPU-hours."]}}